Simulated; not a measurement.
{"formula": "Mn3Si", "space_group": "Pmmn", "property": "surface energy and work function", "of": {"face": "(0 0 1)", "termination": "Mn, with Si at 0.09 Å beneath it as cut"}, "method": {"name": "r²SCAN on a slab", "program": "dft", "known_error": "In our r²SCAN tests on four faces of Fe and Ni, work functions were 0.25 to 1.0 eV too low, and Fe's mean surface energy matched measurement; other magnets' are untested."}, "notes": ["The slab was started in the crystal's magnetic order, and no other was tried at the face.", "The surface stress is rough: in our test on one face of a metal, it went from 0.8 to 1.9 N/m with the mesh and the thickness.", "The moments are sizes, for each element's outermost atoms, however deep those lie. Each is within a sphere whose radius is about 0.4 of its atom's shortest bond, so a change in that bond at the face changes the value by that alone.", "The cut breaks 35.8 Mn–Si (2.61 to 2.70 Å) and 17.9 Mn–Mn (2.54 Å) bonds per nm², for the two new faces together.", "The slab is bare and stoichiometric. A learned potential (PET-OMat) chose its cut and starting positions, from which r²SCAN relaxed it. A reconstruction may have been missed, and no other thickness was tried.", "The remaining notes are on the crystal's structure and ground state.", "r²SCAN can give a metal moments that are too large, or that the real one lacks, and can choose the wrong order.", "r²SCAN's large moments on Mn made several metals' volumes over 5% too large in our tests."], "caution": "The crystal's structure or ground state is in some doubt; see the notes after the results.", "values": {"surface_energy_J_per_m2": 1.68, "work_function_eV": 4.54, "tensile_surface_stress_averaged_over_directions_N_per_m": 0.9, "outer_atoms_move_out_from_slab_middle_A": {"Mn": 0.02}, "moment_within_spheres_of_topmost_atoms_μB": {"Mn": 3.74}, "their_moment_within_spheres_in_the_crystal_μB": {"Mn": 3.38}}, "structure": {"origin_choice": 2, "cell": {"a": 4.318, "b": 5.18, "c": 4.457}, "sites": [["Mn", "2a", 0.25, 0.25, 0.1704], ["Mn", "4e", 0.25, -0.0031, 0.6818], ["Si", "2b", 0.25, 0.75, 0.1915]], "relaxed_in": "r²SCAN", "starting_structure": "a calculated one from the Alexandria database", "slab": {"atoms": 24, "thickness_A": 13.4, "surface_cell": {"a": 4.32, "b": 5.18, "gamma": 90.0}}}, "ground_state": {"method": "r²SCAN", "program": "dft", "energy_above_hull_meV_per_atom": 53, "magnetic_order": "ferrimagnetic"}, "notes_on_the_results": {"notes": ["Another cut of this face gives 1.62 J/m².", "The remaining notes are on the crystal's structure and ground state.", "The crystal lies 53 meV per atom above another structure of this formula, one from our own calculations in space group I4/mmm."]}, "run_times": {"this_property": ["The learned potential PET-OMat, first guess at the structure, which DFT may not use (8 atoms): 10 s on 4 vCPUs (AMD EPYC).", "The learned potential PET-OMat, screening and relaxations of candidate slabs, 3 runs (at most 96 atoms): from 33 s (1 face) to 2.6 min (13 faces) on 16 vCPUs, summing to 3.9 min.", "r²SCAN relaxation in a fixed cell, 6 runs (spin-polarised, cell with vacuum): from 34 s (24 atoms, 63 k-points, 4 steps) to 2.2 min (32 atoms, 45 k-points, 7 steps) on 16 vCPUs (Intel Xeon), summing to 7.6 min.", "r²SCAN single point, 10 runs (spin-polarised): from 26 s (8 atoms, 2,288 k-points) to 1.7 min (24 atoms, 143 k-points, cell with vacuum) on 16 vCPUs (Intel Xeon), summing to 11 min.", "Together these used 5.9 vCPU-hours.", "These runs were for 6 cuts of its faces together."]}}